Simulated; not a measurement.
{"formula": "Hf4Ga3", "space_group": "P6/mmm", "property": "orbital make-up of the electronic states", "method": {"name": "r²SCAN, with Löwdin's projections of the states", "program": "our DFT code", "known_error": "In our tests on 61 crystals, our DFT code and VASP agreed within 0.05 eV on a centre and 1 point on a share nine times in ten, but another choice of orbitals often changes a share by 10 to 60% of itself, and typically moves a centre by 0.1 eV, or by 0.3 for an early metal's d and 0.7 for a metal's p."}, "notes": ["Our DFT code projects the states on free atoms' orbitals, made orthogonal by Löwdin's method, and our own script averages over energy, so counts and shares are approximate.", "A shell's centre is the mean energy of the middle 80% of its filled states, over all its element's atoms, and its marks are the means around their 10% and 90% points. Its count includes its share of the bonds, so a formally empty shell has one too.", "Energies are from the Fermi level, and states are counted down to −17 eV. A shell may have gaps between its marks, so its centre is a mean and needn't be a level. Weight in a distant band can pull a mark far out, and the centre too.", "Densities of states are of both spins, and are converged to about 5%, except beside narrow peaks and in dips. Those at the Fermi level are averaged over about 0.1 eV, so beside a steep edge they take in its tail.", "The rest of the states lies in shells that aren't named, such as most elements' outer s, or in no orbital, as between the atoms. Most metals' empty p shells aren't projected on, so their neighbours' counts and shares take in part of that weight.", "These states are calculated without spin–orbit coupling, which would split Hf 5d."], "values": {"filled_shells": {"Hf 5d": {"electrons_per_atom": 3.0, "centre_eV": -1.79, "lower_mark_eV": -4.9, "upper_mark_eV": -0.6}, "Ga 4s": {"electrons_per_atom": 1.0, "centre_eV": -7.09, "lower_mark_eV": -10.1, "upper_mark_eV": -2.7}, "Ga 4p": {"electrons_per_atom": 2.4, "centre_eV": -3.5, "lower_mark_eV": -8.0, "upper_mark_eV": -1.0}}, "states_at_the_fermi_level_per_eV_per_atom": 0.28, "mean_states_per_eV_per_atom_in_ranges_from_the_fermi_level": {"−1.5 to 0 eV": 0.79, "−0.3 to 0 eV": 0.27, "0 to 0.3 eV": 0.33, "0 to 1.5 eV": 0.47}, "shares_at_the_fermi_level_percent": {"Hf 5d": 79, "Ga 4p": 12, "Ga 4s": 1, "the rest": 8}, "states_at_the_fermi_level_per_eV_per_atom_of_its_element": {"Hf 5d": 0.38, "Ga 4s": 0.009, "Ga 4p": 0.077}}, "structure": {"cell": {"a": 5.296, "c": 5.317}, "sites": [["Hf", "2c", "1/3", "2/3", 0], ["Hf", "2e", 0, 0, 0.2418], ["Ga", "3g", 0.5, 0, 0.5]], "relaxed_in": "r²SCAN", "starting_structure": "a calculated one from the Alexandria database"}, "ground_state": {"method": "r²SCAN", "program": "our DFT code", "energy_above_hull_meV_per_atom": 57, "magnetic_order": "none"}, "notes_on_the_results": {"notes": ["Within 1.5 eV of the Fermi level the density of states, per eV and atom and averaged over about 0.1 eV, is highest (1.38) at −1.15 eV. It stays above half of that from −2.08 to −0.63 eV, which reaches beyond those 1.5 eV. Within 1.5 eV of the Fermi level it is lowest (0.27) at −0.15 eV."]}, "run_times": {"this_property": ["Our DFT code, r²SCAN single point with density of states (7 atoms, 448 k-points, 2,548-point k-mesh for the density of states): 41 s on 4 vCPUs (AMD EPYC)."]}}